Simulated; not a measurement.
{"formula": "NaFeP2O6F2", "space_group": "P2_1/c", "property": "band gap", "method": {"name": "HSE06, without phonons or spin–orbit coupling", "program": "dft", "known_error": "In our tests on 44 magnetic insulators of 3d metals, HSE06 missed the measured gap, mostly an edge of absorption, by 0.7 eV on average, and was usually too wide."}, "notes": ["Whether the gap is direct is judged in the zone of the magnetic cell, which is twice as large as the crystal's primitive cell and folds its bands.", "Excitations within a partly filled d shell can absorb light far below this gap.", "The remaining notes are on the crystal's structure and ground state.", "r²SCAN+U can choose the wrong magnetic order, or give one to a crystal that really has none."], "structure": {"cell": {"a": 6.473, "b": 14.155, "c": 6.507, "beta": 95.61}, "sites": [["Na", "4e", 0.1874, 0.0788, 0.0048], ["Fe", "4e", 0.2306, 0.6077, 0.8605], ["P", "4e", 0.2545, 0.1068, 0.5228], ["P", "4e", 0.2726, 0.6541, 0.3648], ["O", "4e", 0.0836, 0.1001, 0.6649], ["O", "4e", 0.1903, 0.596, 0.5366], ["O", "4e", 0.1997, 0.7456, 0.8537], ["O", "4e", 0.2408, 0.0348, 0.349], ["O", "4e", 0.2472, 0.6004, 0.1643], ["O", "4e", 0.4638, 0.1146, 0.6457], ["F", "4e", 0.2173, 0.2025, 0.403], ["F", "4e", 0.4856, 0.1596, 0.0763]], "relaxed_in": "r²SCAN+U (U = 2.5 eV on Fe)", "starting_structure": "a calculated one from the Materials Project"}, "values": {"band_gap_eV": 4.08, "gap_type": "direct", "least_direct_gap_eV": 4.08, "sizes_of_the_largest_moments_within_atomic_spheres_μB": {"Fe": 4.11}}, "ground_state": {"method": "r²SCAN+U", "program": "dft", "energy_above_hull_meV_per_atom": 0, "band_gap_eV": 2.94, "magnetic_order": "antiferromagnetic"}, "run_times": {"this_property": ["HSE06 single point with band energies (96 atoms, 4 k-points, bands at 1 k-point, spin-polarised): 1.7 min on 32 vCPUs (AMD EPYC)."]}}